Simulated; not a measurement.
{"formula": "SrSO3", "space_group": "P2_1/m", "property": "dielectric response", "method": {"name": "r²SCAN perturbation theory, at 0 K", "program": "dft", "known_error": "In our tests against measurements, in r²SCAN, electronic permittivities of main-group and closed-shell compounds were typically 4% too high (65 crystals), and static ones under 20 were 4% off (85, mostly measured at room temperature)."}, "notes": ["The indices and the reflectance, at normal incidence, hold well below the gap and above the vibrations, and the polarisability is by Clausius and Mossotti's relation. A single permittivity is a mean over directions, and the single index and the reflectance follow from the mean electronic permittivity. The principal indices are listed lowest first, and the birefringence is their spread.", "Tensors have x along a and y in the plane of a and b, and a Born tensor is that of the atom at its site's listed position, with a row for each direction of the field. An element's sites are numbered in the structure's order.", "The listed frequencies are harmonic, at Γ and transverse, with each degenerate set given once. Stability away from Γ wasn't calculated.", "The remaining notes are on the crystal's structure and ground state.", "The gap in r²SCAN is typically 20 to 30% too narrow, by our tests."], "structure": {"cell": {"a": 4.435, "b": 5.273, "c": 6.285, "beta": 105.89}, "sites": [["Sr", "2e", 0.1583, 0.25, 0.2776], ["S", "2e", 0.4237, 0.25, 0.8285], ["O", "2e", 0.7826, 0.25, 0.8745], ["O", "4f", 0.3164, 0.0212, 0.6758]], "relaxed_in": "r²SCAN", "starting_structure": "a calculated one from the Open Quantum Materials Database"}, "values": {"static_permittivity": 8.54, "electronic_permittivity": 2.98, "ionic_permittivity": 5.56, "refractive_index": 1.73, "principal_refractive_indices": [1.68, 1.746, 1.751], "birefringence": 0.071, "reflectance_below_the_gap": 0.071, "electronic_polarisability_Å3_per_formula_unit": 6.71, "static_permittivity_tensor": [[7.69, 0, 0.26], [0, 10.1, 0], [0.26, 0, 7.8]], "electronic_permittivity_tensor": [[3.0, 0, 0.11], [0, 3.05, 0], [0.11, 0, 2.89]], "born_charges_e": [{"site": "Sr", "mean": 2.55, "tensor": [[2.59, 0, 0.09], [0, 2.51, 0], [0.03, 0, 2.56]]}, {"site": "S", "mean": 2.35, "tensor": [[2.34, 0, 0.68], [0, 2.85, 0], [0.68, 0, 1.85]]}, {"site": "O1", "mean": -1.63, "tensor": [[-2.55, 0, -0.17], [0, -1.22, 0], [-0.63, 0, -1.12]]}, {"site": "O2", "mean": -1.63, "tensor": [[-1.19, -0.3, -0.3], [-0.06, -2.07, -0.83], [-0.04, -0.39, -1.64]]}], "infrared_active_frequencies_cm-1": [127, 159, 173, 177, 201, 237, 486, 511, 633, 907, 913, 956], "permittivity_that_each_adds": [1.61, 1.41, 1.25, 0.35, 0.13, 0.15, 0.04, 0.05, 0.07, 0.23, 0.2, 0.08], "other_optical_frequencies_cm-1": [100, 101, 129, 145, 162, 181, 199, 221, 228, 482, 500, 637, 920, 944, 977], "highest_polar_longitudinal_frequency_cm-1": 1028}, "ground_state": {"method": "r²SCAN", "program": "dft", "energy_above_hull_meV_per_atom": 71, "magnetic_order": "none"}, "notes_on_the_results": {"notes": ["Of the 5.56 that the ions add to the mean permittivity, 1.61 comes from the vibration at 127 cm⁻¹ (kinetic energy 56% O, 31% Sr and 13% S), 1.41 from that at 159 cm⁻¹ (47% Sr, 33% O and 20% S) and 1.25 from that at 173 cm⁻¹ (46% Sr, 31% O and 24% S). The polar vibrations' mean frequency, weighted by what each adds and taken over inverse squares, is 161 cm⁻¹.", "The lowest optical vibration's kinetic energy is 70% Sr, 15% S and 15% O, and the highest one's 68% O and 31% S.", "The structure's symmetry forbids piezoelectricity."]}, "run_times": {"this_property": ["r²SCAN DFPT Γ-point phonons, permittivity and Born charges with their ground state (10 atoms, 60 k-points, further k-points of its own for the field's response): 21 s on 16 vCPUs (Intel Xeon)."]}}